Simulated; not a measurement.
{"series": "Light impurities in IrO₂, between the sites", "what_changes": "the guest", "about": "These values are gathered from the members' own records, and the series may have further members that aren't given here. A pair of members is compared in the methods that have both. The methods disagree on it if two put it in opposite orders, each by more than any stated margin, and it's otherwise too close to tell if one is within that margin. Signs are counted likewise. A percentage is null where the mean size is within the margin. Agreement between methods doesn't show that they're right.", "quantities": [{"quantity": "the static solution energy from the guest's element, in eV", "methods_and_checks": ["Calculated in VASP, in an ideal crystal, at r²SCAN's structures, which began from learned potentials' searches. The other methods are single points. We found no sound measurement for this sort of guest and host, so these values are unchecked."], "members": [{"member": "H", "note": "The guest's element is taken as H₂ gas.", "r²SCAN": 0.03, "r²SCAN+rVV10": 0.01, "PBEsol": 0.09, "RPBE": 0.27}, {"member": "He", "note": "The guest's element is taken as He gas.", "r²SCAN": 2.06, "r²SCAN+rVV10": 2.0, "PBEsol": 2.01, "RPBE": 2.25}, {"member": "B", "note": "The guest's element is taken as α-rhombohedral B.", "r²SCAN": -0.57, "r²SCAN+rVV10": -0.53, "PBEsol": 0.03}, {"member": "C", "note": "The guest's element is taken as diamond, which is not its standard state.", "r²SCAN": 3.93, "r²SCAN+rVV10": 3.94, "PBEsol": 3.8, "RPBE": 3.57}, {"member": "N", "note": "The guest's element is taken as N₂ gas.", "r²SCAN": 4.06, "r²SCAN+rVV10": 3.9, "PBEsol": 3.66, "RPBE": 4.18}, {"member": "F", "note": "The guest's element is taken as F₂ gas.", "r²SCAN": 1.88, "r²SCAN+rVV10": 1.69, "PBEsol": 1.84, "RPBE": 2.35}, {"member": "P", "note": "The guest's element is taken as P₂ gas, which is not its standard state.", "r²SCAN+rVV10": 0.63, "PBEsol": 1.26, "RPBE": 1.33}, {"member": "S", "note": "The guest's element is taken as S₂ gas, which is not its standard state. In its lowest form the guest has taken a host atom's site, and pushed that atom out.", "r²SCAN": 3.73, "r²SCAN+rVV10": 3.5, "PBEsol": 3.3, "RPBE": 3.87}, {"member": "Cl", "note": "The guest's element is taken as Cl₂ gas. In its lowest form the guest has taken a host atom's site, and pushed that atom out.", "r²SCAN": 6.14, "r²SCAN+rVV10": 5.99, "PBEsol": 6.02, "RPBE": 6.2}, {"member": "Ar", "note": "The guest's element is taken as Ar gas.", "r²SCAN": 9.21, "r²SCAN+rVV10": 8.92, "PBEsol": 8.65, "RPBE": 9.37}, {"member": "Br", "note": "The guest's element is taken as Br₂ gas, which is not its standard state.", "r²SCAN": 7.54, "r²SCAN+rVV10": 7.19, "PBEsol": 6.83, "RPBE": 7.63}, {"member": "I", "note": "The guest's element is taken as I₂ gas, which is not its standard state. Its own record lists a doubt.", "r²SCAN": 8.62, "r²SCAN+rVV10": 8.41, "PBEsol": 8.24, "RPBE": 8.49}]}, {"quantity": "the static migration barrier in the easiest direction, in eV", "methods_and_checks": [{"for": ["H"], "about": "Calculated in VASP, in an ideal crystal, at r²SCAN's structures, which began from learned potentials' searches. The other methods are single points. A check against measurements of hydrogen in compounds had too few cases for a verdict."}, {"for": ["He", "F", "P", "S", "Cl", "Ar", "Br", "I"], "about": "Calculated in VASP, in an ideal crystal, at r²SCAN's structures, which began from learned potentials' searches. The other methods are single points. We found no sound measurement for this sort of guest and host, so these values are unchecked."}, {"for": ["B", "C", "N"], "about": "Calculated in VASP, in an ideal crystal, at r²SCAN's structures, which began from learned potentials' searches. The other methods are single points. A check against measurements of B, C, N or O in compounds had too few cases for a verdict."}], "members": [{"member": "H", "r²SCAN": 0.94, "r²SCAN+rVV10": 0.93, "PBEsol": 0.8, "RPBE": 0.89}, {"member": "He", "note": "Its own record lists a doubt.", "r²SCAN": 0.07, "r²SCAN+rVV10": 0.08, "PBEsol": 0.06, "RPBE": 0.05}, {"member": "B", "note": "With vacancies in equilibrium, r²SCAN has at most about 10^-7 of the guests as interstitials at 400 °C.", "r²SCAN": 1.55, "r²SCAN+rVV10": 1.56, "PBEsol": 1.47, "RPBE": 1.4}, {"member": "C", "note": "With vacancies in equilibrium, r²SCAN has at most about 10^-11 of the guests as interstitials at 400 °C.", "r²SCAN": 1.74, "r²SCAN+rVV10": 1.81, "PBEsol": 2.06, "RPBE": 1.88}, {"member": "N", "note": "With vacancies in equilibrium, r²SCAN has at most about 10^-16 of the guests as interstitials at 400 °C.", "r²SCAN": 2.4, "r²SCAN+rVV10": 2.38, "PBEsol": 2.36, "RPBE": 2.33}, {"member": "F", "note": "With vacancies in equilibrium, r²SCAN has at most about 10^-14 of the guests as interstitials at 400 °C.", "r²SCAN": 0.37, "r²SCAN+rVV10": 0.37, "PBEsol": 0.32, "RPBE": 0.3}, {"member": "P", "note": "With vacancies in equilibrium, r²SCAN has at most about 10^-27 of the guests as interstitials at 400 °C. Its own record lists a doubt.", "r²SCAN": 2.45, "r²SCAN+rVV10": 2.31, "PBEsol": 1.53, "RPBE": 2.06}, {"member": "S", "note": "In its lowest form the guest has taken a host atom's site, and pushed that atom out. With vacancies in equilibrium, r²SCAN has at most about 10^-14 of the guests as interstitials at 400 °C.", "r²SCAN": 1.43, "r²SCAN+rVV10": 1.37, "PBEsol": 1.18, "RPBE": 1.4}, {"member": "Cl", "note": "In its lowest form the guest has taken a host atom's site, and pushed that atom out. With vacancies in equilibrium, r²SCAN has at most about 10^-22 of the guests as interstitials at 400 °C. Its own record lists a doubt.", "r²SCAN+rVV10": 0.5, "PBEsol": 0.13, "RPBE": 0.72}, {"member": "Ar", "note": "With vacancies in equilibrium, r²SCAN has at most about 10^-6 of the guests as interstitials at 400 °C. Its own record lists a doubt.", "r²SCAN": 0.23, "r²SCAN+rVV10": 0.23, "PBEsol": 0.25, "RPBE": 0.19}, {"member": "Br", "note": "With vacancies in equilibrium, r²SCAN has at most about 10^-20 of the guests as interstitials at 400 °C. Its own record lists a doubt.", "r²SCAN": 0.45, "r²SCAN+rVV10": 0.49, "PBEsol": 0.52, "RPBE": 0.39}, {"member": "I", "note": "With vacancies in equilibrium, r²SCAN has at most about 10^-34 of the guests as interstitials at 400 °C. Its own record lists a doubt.", "r²SCAN+rVV10": 0.11, "RPBE": 0.38}]}, {"quantity": "log₁₀ of a lone interstitial's diffusivity in m²/s, in the fastest direction at 400 °C, by transition-state theory with the guest's own vibrations", "methods_and_checks": [{"for": ["H"], "about": "Calculated in VASP, in an ideal crystal, at r²SCAN's structures, which began from learned potentials' searches. The other methods are single points. A check against measurements of hydrogen in compounds had too few cases for a verdict."}, {"for": ["He", "F", "P", "S", "Cl", "Ar", "Br", "I"], "about": "Calculated in VASP, in an ideal crystal, at r²SCAN's structures, which began from learned potentials' searches. The other methods are single points. We found no sound measurement for this sort of guest and host, so these values are unchecked."}, {"for": ["B", "C", "N"], "about": "Calculated in VASP, in an ideal crystal, at r²SCAN's structures, which began from learned potentials' searches. The other methods are single points. A check against measurements of B, C, N or O in compounds had too few cases for a verdict."}], "members": [{"member": "H", "r²SCAN": -12.1, "r²SCAN+rVV10": -12.0, "PBEsol": -11.1, "RPBE": -11.7}, {"member": "He", "note": "Its own record lists a doubt.", "r²SCAN": -7.4, "r²SCAN+rVV10": -7.5, "PBEsol": -7.3, "RPBE": -7.2}, {"member": "B", "note": "With vacancies in equilibrium, r²SCAN has at most about 10^-7 of the guests as interstitials at 400 °C.", "r²SCAN": -17.7, "r²SCAN+rVV10": -17.7, "PBEsol": -17.1, "RPBE": -16.5}, {"member": "C", "note": "With vacancies in equilibrium, r²SCAN has at most about 10^-11 of the guests as interstitials at 400 °C.", "r²SCAN": -19.5, "r²SCAN+rVV10": -20.0, "PBEsol": -21.9, "RPBE": -20.3}, {"member": "N", "note": "With vacancies in equilibrium, r²SCAN has at most about 10^-16 of the guests as interstitials at 400 °C.", "r²SCAN": -23.6, "r²SCAN+rVV10": -23.5, "PBEsol": -23.4, "RPBE": -23.1}, {"member": "F", "note": "With vacancies in equilibrium, r²SCAN has at most about 10^-14 of the guests as interstitials at 400 °C.", "r²SCAN": -8.9, "r²SCAN+rVV10": -8.9, "PBEsol": -8.5, "RPBE": -8.4}, {"member": "P", "note": "With vacancies in equilibrium, r²SCAN has at most about 10^-27 of the guests as interstitials at 400 °C. Its own record lists a doubt.", "r²SCAN": -24.5, "r²SCAN+rVV10": -23.5, "PBEsol": -17.5, "RPBE": -21.6}, {"member": "S", "note": "In its lowest form the guest has taken a host atom's site, and pushed that atom out. With vacancies in equilibrium, r²SCAN has at most about 10^-14 of the guests as interstitials at 400 °C.", "r²SCAN": -16.8, "r²SCAN+rVV10": -16.4, "PBEsol": -14.9, "RPBE": -16.6}, {"member": "Cl", "note": "In its lowest form the guest has taken a host atom's site, and pushed that atom out. With vacancies in equilibrium, r²SCAN has at most about 10^-22 of the guests as interstitials at 400 °C. Its own record lists a doubt.", "r²SCAN+rVV10": -11.1, "PBEsol": -8.5, "RPBE": -12.8}, {"member": "Ar", "note": "With vacancies in equilibrium, r²SCAN has at most about 10^-6 of the guests as interstitials at 400 °C. Its own record lists a doubt.", "r²SCAN": -8.5, "r²SCAN+rVV10": -8.4, "PBEsol": -8.6, "RPBE": -8.1}, {"member": "Br", "note": "With vacancies in equilibrium, r²SCAN has at most about 10^-20 of the guests as interstitials at 400 °C. Its own record lists a doubt.", "r²SCAN": -10.1, "r²SCAN+rVV10": -10.4, "PBEsol": -10.6, "RPBE": -9.7}, {"member": "I", "note": "With vacancies in equilibrium, r²SCAN has at most about 10^-34 of the guests as interstitials at 400 °C. Its own record lists a doubt.", "r²SCAN+rVV10": -7.8, "RPBE": -9.8}]}]}